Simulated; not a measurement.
{"formula": "Mg2Cd3TeS4", "space_group": "I-4m2", "property": "point defect", "of": {"defect": "Ho on Cd's site", "site": ["Cd", "2a", 0, 0, 0]}, "method": {"name": "r²SCAN+rVV10 supercell at one k-point, searched from several starting structures in PBEsol, corrected for its size, and set against HSE06's band edges, with the 4f electrons of Ho held in the core, as many as Ho³⁺ has", "program": "VASP 6.6.1, with our DFT code for the band edges and the permittivity, and pydefect 0.10.1 for the correction", "known_error": "This sort of defect wasn't checked systematically, but donors' levels deeper than 0.1 eV were 0.4 eV from measured ones on average, and anion vacancies' 0.6 eV; any level at which the 4f shell of Ho gains or loses an electron is missing, and so is any charge that needs one; formation energies were 0.5 eV off for Schottky and Frenkel pairs, nearly all in halides, and a like calculation of neutral oxygen vacancies was 0.8 eV off."}, "notes": ["Charges from +1 to −1 were calculated, in a supercell of 90 atoms whose images lie 12.6 Å apart. There, at one mean-value k-point, away from Γ, VASP relaxed eleven defect structures with PBEsol, and then, with r²SCAN+rVV10, the best at each charge that the defect held. A relaxation stops, often at its first step in the second functional, once it is predicted to gain under 4 meV more in the first or 8 meV in the second, and that gain is counted. One that runs out of steps may have up to 50 meV left. The size correction (after Kumagai and Oba) uses a static permittivity of 8.2 to 8.3 by axis. Of two sites it is on the one that is lowest at a charge of +1, by 0.45 eV in PBEsol. Its other charges were started only there, and on another site its levels may differ.", "Only the nearest neighbours are listed, so longer bonds may be left out.", "The remaining notes are on the crystal's structure and ground state.", "The gap in r²SCAN+rVV10 is typically 20 to 30% too narrow, by our tests."], "caution": "Some of these results are doubtful; see the notes after them.", "values": {"host_band_gap_eV": 1.77, "stable_charges": [1, 0], "transition_levels": [{"charges": "+1/0", "above_valence_band_eV": 1.73, "below_conduction_band_eV": 0.04, "kind": "shallow donor"}], "formation_energy_with_fermi_level_at_valence_band_top_eV": {"+1": 0.14, "0": 1.88}, "formation_energy_with_fermi_level_in_mid_gap_eV": 1.03, "growth_for_these_energies": {"favours_the_defect": "most", "chemical_potentials_from_elements_at_0_K_eV": {"Ho": -3.73, "Cd": 0.0}, "in_equilibrium_with": ["the phases into which the crystal would decompose, in its place", "elemental Cd", "solid CdS from the Materials Project", "solid Ho₂S₃ from the Materials Project"]}}, "structure": {"cell": {"a": 4.211, "c": 28.906}, "sites": [["Mg", "4e", 0, 0, 0.4066], ["Cd", "2a", 0, 0, 0], ["Cd", "4e", 0, 0, 0.1875], ["Te", "2c", 0, 0.5, 0.25], ["S", "4f", 0, 0.5, 0.0495], ["S", "4f", 0, 0.5, 0.6375]], "relaxed_in": "r²SCAN+rVV10", "starting_structure": "a calculated one, made by putting other elements into a structure from the Materials Project or the Crystallography Open Database and relaxing it with the learned potential PET-OMat"}, "ground_state": {"method": "r²SCAN+rVV10", "program": "our DFT code", "energy_above_hull_meV_per_atom": 51, "magnetic_order": "none"}, "notes_on_the_results": {"notes": ["Aligned by the mean electrostatic potential, HSE06's valence-band top lies 0.26 eV below r²SCAN+rVV10's, and its conduction-band bottom 0.18 eV above r²SCAN+rVV10's, whose gap is 1.32 eV with the supercell's settings. These values leave out spin–orbit coupling, which narrows the ground state's gap by 0.09 eV. Unless it is said below, a deep level stays put while those edges move, so its depth changes by that edge's shift.", "The level (+1/0) is shallow: no deeper state of its electron was found by a search that began in PBEsol, and a hydrogen-like model with a calculated band mass of 0.2 free-electron masses binds it by roughly 0.039 eV.", "At a charge of +1, it has 4 S at 2.59 Å, where Cd had 4 S at 2.55 Å.", "These energies put the crystal 51 meV per atom above its competing phases of other formulas, so it is taken as level with them, which narrows the chemical potentials' range or fixes them.", "The 4f electrons of Ho are held in the core, so any band edge, level or trapping that they would bring is left out. At a charge of −1 the extra electrons spread widely from each of the search's usual starting structures that settled in PBEsol, whose conduction band lies too low. So three distorted starting structures were relaxed again at a k-point where that band lies 0.81 eV higher. The lowest structure that kept those electrons localised was relaxed in r²SCAN+rVV10 at the usual k-point, and kept them there too.", "With the Fermi level at the valence-band top, the formation energy is 4.59 eV at a charge of −1. By these runs that charge is never stable, and in a larger cell the defect may not keep it.", "No growth is in equilibrium with so unstable a crystal. Its own atoms' chemical potentials are on average 0.05 eV higher than those that are used, and one element's may be many times that, which would shift the formation energies, but not the levels."]}, "run_times": {"this_property": ["Our DFT code, r²SCAN single point, 2 runs (10 atoms): 8 s (49 k-points) and 33 s (243 k-points) on 4 vCPUs (Intel Xeon).", "Our DFT code, r²SCAN single point with band energies, 2 runs (10 atoms, 49 k-points): 5 s (bands at 8 k-points) and 15 s (bands at 34 k-points) on 4 vCPUs (AMD EPYC).", "Our DFT code, HSE06 single point with band energies (10 atoms, 81 k-points, bands at 1 k-point): 97 s on 16 vCPUs (AMD EPYC).", "Our DFT code, r²SCAN single point with band energies (10 atoms, 81 k-points, bands at 4 k-points): 11 s on 4 vCPUs (AMD EPYC).", "Our DFT code, r²SCAN DFPT Γ-point phonons, permittivity and Born charges with their ground state (10 atoms, 81 k-points, 200-point k-mesh for the density and further k-points of its own for the field's response): 67 s on 16 vCPUs (AMD EPYC).", "pydefect, finite-size charge corrections, 11 runs: 2 to 3 s each on 4 vCPUs (AMD EPYC), summing to 28 s.", "Its runs, timed or not, include those on the perfect crystal, and any on an element, but not those behind its hull of competing phases."]}}